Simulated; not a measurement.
{"material": "amorphous SiO₂/largely crystalline HfO₂ with an oxide layer of 50% In and 50% Sn", "family": "dipole layers between amorphous silica and largely crystalline hafnia", "design": {"dopant": "Sn", "codopant": "In", "share": 50}, "added_cations_1e14_per_cm2": {"In": 3.63, "Sn": 3.63}, "method": "Learned potentials made this structure. NEP89 quenched the two films, and PET-MAD relaxed them, and then, with every mass set to 25 u, melted the middle of the stack at 5000 K, held it at 3200 K for 4.5 ps, cooled it to 1400 K in 9 ps and then to 100 K, and relaxed it. r²SCAN at 500 eV (PAW, Γ point, dipole correction) then relaxed it for up to 12 steps, towards 0.12 eV/Å. Atoms tagged 0 stayed where the potentials put them, and those tagged 2 moved as one body. The undoped stacks' and crystalline oxides' values were calculated beforehand in the DFT code, with the same PAW files. A threshold shift is the vacuum step of a blank, which is the same stack with a layer of HfO₂, less this stack's.", "check_against_measurements": "This method missed its check: for six elements, differences between mean shifts were 0.32 V off, where 0.25 was allowed and predicting no change gives 0.44. That supports a large change's direction, and not its size. The other quantities are unchecked. No measured shift was compared for In. No measured shift was compared for Sn.", "limits": "There is no silicon channel, gate metal or fixed charge, and the layer was put at the interface by hand. The potentials have no explicit long-range electrostatics. PET-MAD's energies favour large dipoles more than r²SCAN's do, so it probably exaggerates differences between layers. The slab's free faces can set its gap. The melt's height is fixed by an assumed volume for each oxide, which the added thickness mostly repeats.", "note": "This is one small glass. Its step scatters from glass to glass by 0.6 to 1.2 V, depending on the layer, so only the mean of many is a prediction. A state's shares are as the DFT code divides it among the atoms, and another division would give other shares.", "zero_of_the_shifts": "The blank only adds HfO₂ to HfO₂, which should shift nothing, yet its vacuum step lies 0.26 ± 0.05 V from that of the stack with no layer, for an unknown cause. So the zero of these shifts is unsure by about that much, and those from the blank were mostly more negative than the measured ones. This layer's mean shift is negative from the blank and positive from the stack with no layer, so the calculation doesn't show which way it moves a threshold.", "threshold_shift_of_all_cells_V": {"mean": -0.106, "standard_error": 0.069, "cells": 125, "mean_from_the_stack_with_no_layer": 0.149}, "left_out_of_the_mean_because": "the gap was under 0.2 eV", "r2SCAN": {"vacuum_step_hafnia_less_silica_eV": -2.369, "slab_gap_eV": 0.044, "highest_filled_state_shares": {"Si": 0.04, "O": 0.92, "Hf": 0.0, "Sn": 0.03, "In": 0.0}, "lowest_empty_state_shares": {"Si": 0.01, "O": 0.53, "Hf": 0.03, "Sn": 0.41, "In": 0.02}, "threshold_shift_V": 0.452, "largest_force_left_eV_per_angstrom": 0.103, "dopants": {"In": {"effective_coordination_number": 4.85, "oxygen_bond_angstrom": 2.115, "share_of_its_oxygens_on_Si": 0.11, "share_of_its_oxygens_on_Hf": 0.83}, "Sn": {"effective_coordination_number": 4.32, "oxygen_bond_angstrom": 2.011, "share_of_its_oxygens_on_Si": 0.31, "share_of_its_oxygens_on_Hf": 0.56}}, "Si_O_Si_bridges": 44, "oxygens_on_one_Si": 8, "O_O_bonds": 0}, "structure_from_the_learned_potentials": {"cell_angstrom": [10.5, 10.5, 29.0], "elements": "Si Si O O Si O Si O O O O O Si O O O Si O O O O Si O O Si O O O O O Si O O O O O O Si O O Si O O O Si O O O O O O Si O Si O O O Si O Si Si O Si Si Si Si Si O Si O Si O O O O Hf O Hf O O Hf O O Hf Hf Hf O Hf Hf O Hf O O O O O O O O Hf Hf O O O Hf Hf O Hf O O O O O Hf O O Hf Hf O O O Hf O O O O O Hf O O O Hf Hf O O O O Hf Hf Hf O O O O Sn O In O O O Sn In Sn O Sn In O O O In O O O O O O", "tags": "1110110010101001010011110011100110001110111001110010000001111010000001102221222211111211211112222121222122122211211222111121112111222122112121211111111111111111111111", "positions_angstrom": [[0.534, 6.342, 13.254], [10.039, 3.94, 11.666], [9.224, 7.753, 9.994], [8.092, 8.083, 7.699], [0.4, 3.351, 8.881], [7.0, 6.753, 10.853], [3.524, 4.917, 7.724], [3.116, 3.634, 6.78], [1.788, 9.132, 10.08], [4.098, 6.416, 5.232], [4.143, 3.166, 11.273], [0.769, 2.7, 5.803], [1.204, 8.981, 11.602], [2.774, 8.664, 6.202], [2.64, 6.227, 7.365], [7.624, 1.46, 9.699], [5.498, 5.743, 5.864], [0.85, 4.854, 8.899], [1.29, 6.825, 5.276], [4.812, 10.078, 5.796], [4.258, 9.138, 10.918], [4.579, 4.589, 10.618], [0.605, 4.996, 12.322], [3.189, 0.879, 10.466], [6.309, 0.128, 5.99], [5.06, 5.32, 7.371], [8.274, 8.465, 12.416], [4.432, 5.726, 11.747], [3.634, 4.767, 9.338], [6.863, 2.955, 7.434], [2.055, 2.389, 6.759], [5.117, 2.009, 9.085], [4.316, 7.964, 13.503], [10.346, 6.828, 7.618], [1.585, 2.335, 8.318], [8.13, 5.674, 8.712], [2.346, 9.542, 12.598], [7.132, 0.455, 10.868], [7.152, 9.429, 10.357], [6.619, 6.899, 5.808], [9.135, 9.843, 12.722], [0.017, 2.976, 10.451], [4.595, 10.354, 13.607], [3.594, 10.123, 8.231], [2.75, 7.057, 5.971], [8.618, 4.662, 11.174], [6.169, 4.432, 10.184], [1.511, 6.563, 14.564], [6.418, 1.572, 5.231], [9.166, 7.465, 5.377], [10.403, 9.955, 11.757], [3.431, 10.082, 6.625], [10.021, 4.987, 5.866], [7.791, 7.989, 6.091], [2.642, 0.963, 6.261], [6.151, 4.342, 5.257], [6.517, 0.387, 7.576], [3.951, 9.296, 12.539], [0.814, 7.527, 12.157], [3.214, 9.888, 9.812], [4.505, 1.789, 10.562], [9.66, 3.036, 7.786], [7.507, 5.323, 10.188], [9.029, 7.041, 8.538], [10.364, 6.546, 6.007], [6.956, 3.012, 5.8], [6.589, 1.735, 8.461], [8.534, 3.008, 5.404], [9.867, 3.431, 6.212], [9.419, 9.648, 14.283], [7.89, 8.08, 10.869], [7.341, 9.453, 5.538], [5.882, 7.387, 23.763], [8.274, 9.136, 21.755], [3.074, 0.386, 23.71], [8.039, 2.03, 19.591], [5.553, 2.136, 21.952], [9.691, 0.383, 22.241], [5.881, 0.387, 23.763], [3.024, 9.137, 21.753], [0.032, 7.237, 18.187], [6.799, 9.25, 17.961], [9.379, 3.872, 20.167], [2.796, 2.169, 19.637], [0.125, 3.893, 18.518], [7.025, 9.136, 23.34], [9.325, 5.525, 18.229], [5.31, 3.995, 18.222], [4.44, 7.386, 22.236], [3.761, 5.332, 17.88], [2.662, 9.104, 19.584], [5.566, 3.499, 16.37], [9.557, 7.722, 16.366], [5.553, 5.636, 21.951], [3.024, 2.137, 21.754], [0.632, 0.383, 23.766], [3.024, 5.64, 21.754], [9.636, 2.985, 12.916], [8.322, 3.887, 23.715], [7.855, 5.597, 19.61], [1.777, 5.633, 23.341], [5.881, 3.887, 23.764], [0.302, 9.135, 21.953], [4.162, 3.976, 20.089], [7.027, 5.636, 23.341], [1.777, 2.134, 23.341], [6.444, 5.729, 18.087], [7.026, 2.135, 23.341], [0.632, 3.884, 23.769], [3.072, 3.886, 23.709], [2.403, 9.574, 15.449], [1.259, 5.646, 17.442], [8.274, 2.137, 21.756], [7.649, 10.499, 16.338], [9.409, 2.374, 18.145], [3.074, 7.387, 23.712], [9.689, 7.384, 22.241], [4.441, 3.887, 22.237], [1.694, 0.384, 19.807], [7.068, 1.357, 17.801], [4.102, 0.335, 20.143], [2.812, 5.646, 19.683], [0.302, 5.634, 21.954], [4.085, 7.354, 20.017], [1.481, 2.34, 18.043], [6.852, 7.408, 19.942], [0.301, 2.134, 21.956], [5.356, 0.369, 18.515], [1.597, 4.025, 19.892], [9.388, 7.638, 19.822], [0.633, 7.384, 23.766], [1.778, 9.133, 23.34], [9.69, 3.884, 22.242], [7.395, 1.395, 14.913], [8.323, 7.386, 23.716], [8.323, 0.385, 23.714], [9.572, 10.498, 16.752], [7.843, 9.136, 19.774], [4.441, 0.388, 22.238], [4.265, 9.227, 15.369], [5.552, 9.137, 21.95], [9.316, 0.28, 19.972], [8.274, 5.638, 21.756], [6.892, 8.861, 15.321], [4.961, 6.01, 13.603], [4.068, 9.256, 18.08], [5.355, 7.478, 18.221], [6.799, 6.138, 14.211], [8.106, 0.56, 12.217], [1.042, 9.053, 17.943], [5.485, 2.082, 15.088], [0.222, 0.62, 18.356], [8.182, 7.478, 14.732], [6.882, 3.727, 19.545], [2.78, 5.916, 16.059], [0.459, 9.228, 15.731], [3.779, 4.898, 14.706], [6.742, 0.374, 20.064], [4.327, 2.114, 18.316], [7.764, 2.626, 13.233], [5.71, 1.009, 11.378], [5.179, 0.411, 16.208], [5.837, 3.144, 13.457], [9.514, 6.416, 13.8], [1.572, 7.26, 19.627], [4.236, 7.342, 16.21]]}, "structure_after_r2SCAN": {"cell_angstrom": [10.5, 10.5, 29.0], "elements": "Si Si O O Si O Si O O O O O Si O O O Si O O O O Si O O Si O O O O O Si O O O O O O Si O O Si O O O Si O O O O O O Si O Si O O O Si O Si Si O Si Si Si Si Si O Si O Si O O O O Hf O Hf O O Hf O O Hf Hf Hf O Hf Hf O Hf O O O O O O O O Hf Hf O O O Hf Hf O Hf O O O O O Hf O O Hf Hf O O O Hf O O O O O Hf O O O Hf Hf O O O O Hf Hf Hf O O O O Sn O In O O O Sn In Sn O Sn In O O O In O O O O O O", "tags": "1110110010101001010011110011100110001110111001110010000001111010000001102221222211111211211112222121222122122211211222111121112111222122112121211111111111111111111111", "positions_angstrom": [[0.434, 6.24, 13.053], [10.056, 3.798, 11.591], [9.235, 7.77, 9.98], [8.092, 8.083, 7.699], [0.369, 3.292, 8.913], [7.128, 6.69, 10.98], [3.524, 4.917, 7.724], [3.116, 3.634, 6.78], [1.766, 9.036, 9.934], [4.098, 6.416, 5.232], [4.119, 3.096, 11.236], [0.769, 2.7, 5.803], [1.148, 8.835, 11.431], [2.774, 8.664, 6.202], [2.64, 6.227, 7.365], [7.627, 1.444, 9.67], [5.498, 5.743, 5.864], [0.662, 4.823, 9.111], [1.29, 6.825, 5.276], [4.812, 10.078, 5.796], [4.266, 8.961, 10.76], [4.555, 4.514, 10.563], [0.628, 4.873, 12.19], [3.198, 0.753, 10.496], [6.309, 0.128, 5.99], [5.06, 5.32, 7.371], [8.396, 8.533, 12.458], [4.392, 5.673, 11.656], [3.58, 4.695, 9.313], [6.863, 2.955, 7.434], [2.055, 2.389, 6.759], [5.106, 1.971, 9.08], [4.36, 7.751, 13.392], [10.346, 6.828, 7.618], [1.585, 2.335, 8.318], [8.13, 5.674, 8.712], [2.335, 9.193, 12.453], [7.14, 0.448, 10.845], [7.152, 9.389, 10.424], [6.619, 6.899, 5.808], [9.217, 10.005, 12.619], [-0.002, 2.752, 10.44], [4.507, 10.168, 13.369], [3.594, 10.123, 8.231], [2.75, 7.057, 5.971], [8.574, 4.466, 11.128], [6.151, 4.428, 10.137], [1.39, 6.544, 14.352], [6.418, 1.572, 5.231], [9.166, 7.465, 5.377], [10.451, 9.928, 11.611], [3.431, 10.082, 6.625], [10.021, 4.987, 5.866], [7.791, 7.989, 6.091], [2.642, 0.963, 6.261], [6.151, 4.342, 5.257], [6.517, 0.387, 7.576], [3.946, 9.005, 12.375], [0.621, 7.408, 11.937], [3.202, 9.794, 9.766], [4.485, 1.706, 10.549], [9.66, 3.036, 7.786], [7.516, 5.279, 10.18], [9.029, 7.041, 8.538], [10.364, 6.546, 6.007], [6.956, 3.012, 5.8], [6.589, 1.735, 8.461], [8.534, 3.008, 5.404], [9.867, 3.431, 6.212], [9.515, 10.134, 14.158], [7.951, 8.069, 10.923], [7.341, 9.453, 5.538], [5.542, 7.445, 23.458], [7.935, 9.194, 21.451], [2.735, 0.444, 23.406], [7.747, 2.091, 19.286], [5.213, 2.195, 21.647], [9.352, 0.441, 21.936], [5.542, 0.445, 23.459], [2.685, 9.196, 21.449], [-0.192, 7.276, 17.916], [6.507, 9.305, 17.638], [9.092, 3.953, 19.856], [2.525, 2.232, 19.327], [-0.15, 3.954, 18.225], [6.686, 9.194, 23.036], [9.072, 5.594, 17.909], [5.083, 4.034, 17.966], [4.1, 7.445, 21.932], [3.524, 5.324, 17.615], [2.38, 9.173, 19.281], [5.515, 3.576, 16.144], [9.524, 7.704, 16.019], [5.213, 5.694, 21.646], [2.684, 2.196, 21.449], [0.293, 0.441, 23.462], [2.684, 5.698, 21.45], [9.635, 2.949, 12.923], [7.983, 3.946, 23.41], [7.603, 5.68, 19.307], [1.438, 5.692, 23.037], [5.542, 3.946, 23.46], [-0.037, 9.193, 21.649], [3.862, 4.012, 19.803], [6.687, 5.694, 23.037], [1.438, 2.192, 23.037], [6.193, 5.791, 17.83], [6.687, 2.194, 23.037], [0.292, 3.943, 23.465], [2.733, 3.944, 23.405], [2.265, 9.661, 15.221], [1.076, 5.693, 17.259], [7.934, 2.196, 21.452], [7.404, 10.562, 16.022], [9.145, 2.428, 17.852], [2.734, 7.445, 23.408], [9.35, 7.442, 21.937], [4.101, 3.946, 21.932], [1.406, 0.447, 19.545], [6.808, 1.429, 17.542], [3.807, 0.416, 19.831], [2.506, 5.688, 19.371], [-0.038, 5.692, 21.65], [3.787, 7.394, 19.714], [1.214, 2.391, 17.751], [6.575, 7.496, 19.656], [-0.038, 2.193, 21.652], [5.08, 0.439, 18.204], [1.299, 4.069, 19.612], [9.093, 7.677, 19.507], [0.294, 7.442, 23.462], [1.439, 9.191, 23.036], [9.35, 3.942, 21.938], [7.154, 1.53, 14.635], [7.983, 7.445, 23.411], [7.984, 0.443, 23.409], [9.222, 10.363, 16.708], [7.574, 9.216, 19.446], [4.102, 0.446, 21.934], [4.094, 9.23, 15.15], [5.213, 9.195, 21.646], [9.029, 0.355, 19.724], [7.934, 5.696, 21.452], [6.932, 8.881, 15.009], [4.978, 5.705, 13.511], [3.802, 9.328, 17.797], [5.097, 7.54, 17.975], [6.74, 6.017, 14.271], [8.162, 0.647, 12.104], [0.855, 9.098, 17.688], [5.258, 2.213, 14.826], [-0.062, 0.693, 18.123], [8.12, 7.389, 14.496], [6.618, 3.797, 19.297], [2.604, 5.914, 15.824], [0.322, 9.355, 15.544], [3.589, 4.783, 14.567], [6.448, 0.414, 19.767], [4.046, 2.182, 17.983], [7.707, 2.891, 13.128], [5.723, 0.998, 11.376], [5.024, 0.44, 15.917], [5.785, 3.529, 13.337], [9.398, 6.224, 13.578], [1.281, 7.317, 19.388], [4.005, 7.357, 16.039]]}, "run_times": ["melt and quench of 2 cells with the learned potential PET-MAD, 64 runs (166 atoms): 2,500 to 6,075 s each on 4 vCPUs (AMD EPYC, Intel Xeon).", "r²SCAN relaxation, 127 runs (166 atoms): 131 to 1,155 s each on 16 vCPUs (AMD EPYC, Intel Xeon).", "HSE06 single point, 4 runs (166 atoms): 437 to 1,219 s each on 16 vCPUs (AMD EPYC, Intel Xeon)."]}